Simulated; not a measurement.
{"formula": "SrMgIr2Si", "space_group": "P4/nmm", "property": "phonon-limited electrical resistivity", "method": {"name": "Harmonic phonons and their coupling to the electrons by linear response in PBEsol, with spin–orbit coupling, and then the Boltzmann equation, whose result our own script scales to the converged plasma energy", "program": "dft", "known_error": "In our tests on 16 heavy metals it gave 0.6 to 1.3 times the measured resistivities, and typically 0.85 times."}, "notes": ["Sr and Mg are ordered here on sites with like surroundings, over which a real sample may mix them at random. The resistivity is the ordered model's. Scattering by disorder is left out, and can far outweigh the phonons', so the disordered alloy's may be many times higher.", "The mesh of phonons stands for a supercell 12 Å wide. The electrons' smearing of 0.4 eV, with which the phonons were calculated, can hide a weak charge-density wave. For the sums over the Fermi surface, the phonons and their coupling were interpolated onto a much denser mesh.", "The resistivity that is given without an axis is the inverse of the conductivity's mean over directions, the mean free path is a mean too, and the plasma energy a root mean square.", "In our tests on 19 superconductors, which were without spin–orbit coupling, λ in PBEsol missed the value inferred from experiment by a factor of 1.4 on average.", "It's in PBEsol since we don't run r²SCAN's linear response with spin–orbit coupling."], "caution": "Some of these results are doubtful; see the notes after them.", "values": {"resistivity_300K_microohm_cm": 18, "resistivity_by_axis_300K_microohm_cm": {"a": 31, "c": 9.9}, "resistivity_rise_300K_percent_per_K": 0.37, "resistivity_77K_microohm_cm": 2.9, "resistivity_of_8nm_wire_along_best_of_three_axes_300K_microohm_cm": 24, "current_weighted_mean_free_path_300K_nm": 16, "drude_lifetime_300K_fs": 28, "electronic_thermal_conductivity_by_wiedemann_franz_300K_W_per_m_K": 40, "plasma_energy_eV": 3.1, "plasma_energy_by_axis_eV": {"a": 2.4, "c": 4.2}, "root_mean_square_fermi_speed_1e6_m_per_s": 0.5, "states_of_both_spins_at_fermi_level_per_eV_per_atom": 0.27, "electron_phonon_coupling_lambda": 0.17, "transport_electron_phonon_coupling": 0.16, "phonon_energy_below_which_half_of_the_transport_coupling_lies_meV": 14, "phonon_energy_below_which_half_of_the_resistivity_at_77K_lies_meV": 11}, "structure": {"origin_choice": 2, "cell": {"a": 4.197, "c": 10.661}, "sites": [["Sr", "2c", 0.25, 0.25, 0.2554], ["Mg", "2a", 0.75, 0.25, 0], ["Ir", "2b", 0.75, 0.25, 0.5], ["Ir", "2c", 0.25, 0.25, 0.8372], ["Si", "2c", 0.25, 0.25, 0.6133]], "relaxed_in": "r²SCAN", "starting_structure": "a guess, made by putting other elements into another crystal's structure, and relaxing or resizing it with learned potentials"}, "ground_state": {"method": "r²SCAN", "program": "dft", "energy_above_hull_meV_per_atom": 0, "magnetic_order": "none"}, "notes_on_the_results": {"notes": ["A separate calculation in r²SCAN, without spin–orbit coupling, gave 12 μΩ cm at 300 K, so either value may be well off.", "The values aren't for the structure given, but for the one to which it relaxes again in PBEsol without spin–orbit coupling, where its volume is 1.5% smaller.", "In μΩ cm, the resistivity is 1207 times the transport coupling, λ_tr, over the square of the plasma energy in eV, times 0.94 for how fully 300 K excites the phonons, and times 0.99 for the rest: the current favours the states that scatter least, and the bands change within kT of the Fermi level. The rise with temperature and the value at 77 K are by Ziman's formula, which at 77 K lay 10 to 80% above the full Boltzmann equation in our tests.", "The wire is a square one along c, the best of three directions at right angles, whose walls scatter every electron diffusely. Wires in other directions may differ: in our two tests on cubic metals, they gave up to 7% more in NiAl, and about twice as much in ReO₃.", "The mean free path isn't scaled to the converged plasma energy, and its convergence with the mesh for the Fermi surface wasn't checked. With an eighth of the points on the mesh for the Fermi surface, the resistivity comes out within 1%, and the wire's differs by under 1%. The full mesh's density of states is within 3% of the converged one. The phonons' own mesh wasn't refined. At q = (0, 0, 0.5), q = (0.5, 0, 0.5) and q = (0.5, 0.5, 0.5) in the reciprocal axes of the cell that is given, where a distortion would double the primitive cell, the phonons are merely interpolated, so an instability there could be missed."]}, "run_times": {"this_property": ["PBEsol single point, 2 runs (10 atoms): 8 s (64 k-points) and 12 s (486 k-points) on 4 vCPUs (Intel Xeon).", "PBEsol relaxation (10 atoms, 196 k-points, 5 steps): 7 s on 4 vCPUs (AMD EPYC).", "PBEsol+SOC DFPT electron–phonon coupling with its ground state, Boltzmann resistivity and Eliashberg equations (10 atoms, 216 k-points, 8-point q-mesh, 4,096-point fine k- and q-mesh): 1.8 h on 60 vCPUs (Intel Xeon).", "Together these used 105 vCPU-hours."]}}